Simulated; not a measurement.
{"formula": "YScO3", "space_group": "Imma", "property": "core-level binding energy in X-ray photoemission", "of": {"line": "Y 3d5/2"}, "method": {"name": "HSE06 without the valence electrons' spin–orbit coupling, with a core electron taken out of one atom in a supercell of 80 atoms, and the valence electrons relaxed (ΔSCF)", "program": "dft", "known_error": "In our tests without moments, this calculation in HSE06 put 15 measured lines of elements past Ti too low by 0.4 to 2.8 eV, so only differences between one element's crystals should be set against measurements."}, "notes": ["The hole leaves the supercell charged. The DFT code adds 0.48 eV for its periodic images, with the electrons' permittivity of 4.2 to 4.5 that it gives in r²SCAN.", "Counted from the valence band's top, an energy tells as much of that top as of the atom's charge, and a spectrum that is counted from the Fermi level would lie higher.", "The energies are the calculation's own, with no measured line to set their scale. In the supercell, the DFT code's search for a lower state of the electrons was off. Satellites, vibrations and surfaces are left out.", "The remaining notes are on the crystal's structure and ground state.", "The gap in r²SCAN is typically 20 to 30% too narrow, by our tests."], "caution": "The crystal's structure or ground state is in some doubt; see the notes after the results.", "values": {"binding_energy_from_the_valence_band_top_eV": 154.05, "counted_from": "the valence band's top"}, "structure": {"cell": {"a": 5.605, "b": 8.101, "c": 5.509}, "sites": [["Y", "4e", 0, 0.25, 0.4657], ["Sc", "4a", 0, 0, 0], ["O", "4e", 0, 0.25, 0.8648], ["O", "8g", 0.25, 0.0775, 0.25]], "relaxed_in": "r²SCAN", "starting_structure": "a calculated one from the Alexandria database"}, "ground_state": {"method": "r²SCAN", "program": "dft", "energy_above_hull_meV_per_atom": 83, "magnetic_order": "none"}, "notes_on_the_results": {"notes": ["The same calculation in plain r²SCAN gives 155.99 eV. Part of that difference is the core's own, and alike in all of the element's crystals.", "The remaining notes are on the crystal's structure and ground state.", "Another structure of this formula, one from the Materials Project in space group Pnma, lies 67 meV per atom below the crystal."]}, "run_times": {"this_property": ["HSE06 single point (10 atoms, 72 k-points): 13 s on 16 vCPUs (AMD EPYC).", "r²SCAN DFPT permittivity and Born charges with their ground state (10 atoms, 72 k-points, further k-points of its own for the field's response): 16 s on 16 vCPUs (Intel Xeon).", "pydefect, image-charge correction: 1 s on 4 vCPUs (Intel Xeon).", "HSE06 ΔSCF core-level binding energy from a ground state and a spin-polarised core-hole run (80 atoms, 9 k-points): 28 min on 32 vCPUs (Intel Xeon).", "r²SCAN single point (10 atoms, 72 k-points): 6 s on 4 vCPUs (Intel Xeon).", "r²SCAN ΔSCF core-level binding energy from a ground state and a spin-polarised core-hole run (80 atoms, 9 k-points): 73 s on 16 vCPUs (AMD EPYC).", "Together these used 16 vCPU-hours."]}}